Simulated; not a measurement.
{"formula": "UNiGe", "space_group": "Pnma", "property": "electric field gradients and quadrupole couplings", "method": {"name": "r²SCAN", "program": "our DFT code", "known_error": "In our tests on 74 crystals, none a known magnet or with a U, 83 quadrupole couplings lay typically 10% from the measured ones, but small ones can be far off, and in four salts with nearly degenerate d orbitals Fe's Mössbauer splittings were mostly 1.6 to 3 times too large."}, "notes": ["The gradients are for atoms at rest. Vzz is the tensor's principal value of largest size. A coupling is the size of eQVzz/h, for the isotope's tabulated quadrupole moment Q (Stone, IAEA, INDC(NDS)-0833, 2021).", "Spin–orbit coupling is left out, which can move the gradients at and beside U. In our tests it moved some heavy elements' by next to nothing, and Bi's in Bi₂Se₃ by over half.", "The gradient at Ni is less sure than the known error says. In our repeats of gradients over 0.3 × 10²¹ V/m² that passed our other checks, our DFT code's and VASP's sizes differed by over a quarter at 17 of 48 sites of Ni and 12 of 44 of Ir, against 4% of all others.", "The gradients are those of the magnetic state, whose order, uneven filling of the orbitals or slight distortion can give a site a gradient or an asymmetry that the structure's symmetry forbids. Where it makes a site's atoms differ, the largest is given. An NQR line leaves out the hyperfine field of that order, which would split it.", "The remaining notes are on the crystal's structure and ground state.", "A partly filled 5f shell has several states in r²SCAN, and a calculation can end in one that is up to 0.1 eV per atom above the lowest, with another gap and another ranking of the magnetic orders. In our tests, r²SCAN's volumes for metals with moments on uranium ran from 4% too small to 7% too large.", "DFT can miss strong correlation in the 5f bands of uranium, so the real states at the Fermi level may be quite different.", "r²SCAN can give a metal moments that are too large, or that the real one lacks, and can choose the wrong order."], "caution": "Some of these results are doubtful; see the notes after them.", "values": {"sites": {"U": {"Vzz_1e21_V_per_m2": null}, "Ni": {"Vzz_1e21_V_per_m2": 2.74, "asymmetry": 0.47, "isotope": "61Ni", "quadrupole_coupling_size_MHz": 10.8, "highest_NQR_line_MHz": 5.57}, "Ge": {"Vzz_1e21_V_per_m2": 2.96, "asymmetry": 0.5, "Vzz_axis": "at 57° to its shortest bond (to Ni)", "isotope": "73Ge", "quadrupole_coupling_size_MHz": 14.0, "highest_NQR_line_MHz": 2.29}}}, "structure": {"cell": {"a": 7.085, "b": 4.296, "c": 7.061}, "sites": [["U", "4c", 0.0166, 0.25, 0.2101], ["Ni", "4c", 0.3011, 0.25, 0.9231], ["Ge", "4c", 0.1987, 0.25, 0.5925]], "relaxed_in": "r²SCAN", "starting_structure": "a calculated one from the Materials Project"}, "ground_state": {"method": "r²SCAN", "program": "our DFT code", "energy_above_hull_meV_per_atom": 0, "magnetic_order": "antiferromagnetic"}, "notes_on_the_results": {"notes": ["In 10²¹ V/m², Vzz comes out as +16.8 (asymmetry 0.24) at U. That isn't given as a value, since the f shell may be partly filled, and this calculation can't be relied on for which of its orbitals are filled.", "By Löwdin's projections, Ge's p orbital along the axis of Vzz holds 1.00 electrons, and the two across it 1.02 each on average. These counts move charge from anions to cations, so they compare only between sites with like neighbours, and to about 0.03 electron. In our tests an imbalance of under 0.2 electron followed the gradient poorly.", "At Ni, a coarser mesh of k-points may change the gradient by up to a quarter, or by 0.04 × 10²¹ V/m² where it is small.", "The remaining notes are on the crystal's structure and ground state.", "The ground state's moments on uranium are the spins alone, without the orbital moments that spin–orbit coupling brings. The real moments on uranium, and their order, may be quite different, and in many such metals they vanish.", "Against the structure on which the magnetic orders were first compared, the lowest one's relaxation strains the crystal by up to 1.2% and shifts atoms by up to 0.12 Å."]}, "run_times": {"this_property": ["Our DFT code, r²SCAN single point with electric field gradients, 2 runs (24 atoms, spin-polarised): 6.8 min (200 k-points) and 16 min (450 k-points) on 16 vCPUs (AMD EPYC).", "Our DFT code, r²SCAN single point (24 atoms, 200 k-points, spin-polarised): 7.2 min on 16 vCPUs (AMD EPYC).", "Together these used 8.0 vCPU-hours."]}}